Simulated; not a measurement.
{"reaction": "MoCpMe(CO)3 + H2 → MoHMe(CO)3 + CpH", "what": "Exchange of Cp in tricarbonyl(cyclopentadienyl)(methyl)molybdenum with H2, in the gas", "ligands": {"Cp": "cyclopentadienyl", "Me": "methyl", "CO": "carbonyl"}, "about": "Each species is calculated as one uncharged molecule in vacuum, in its lowest form found, whatever its form in a real solid, liquid or vapour. Molecules are chosen to fill series, and some have never been made.", "series": ["Exchange of Cp in MoCp(CO)3Z with H2, in the gas"], "method": {"program": "The DFT code, in Gaussian basis sets, with all electrons and scalar relativity (X2C).", "structures": "Shapes, conformers and spins were searched with the learned potential OrbMol-v2. The lowest few of each spin were then relaxed in PBE0-D3(BJ), which also gave the harmonic vibrations. That used x2c-TZVPPall on C and H, and the energies' basis on other atoms.", "energies": "Single points on those structures, each with a search for lower electronic states, in x2c-TZVPPall (quadruple zeta from K on) with added diffuse functions, and with no counterpoise correction. Open shells are unrestricted, and so is a singlet where that lowers it. Each species has the spin that is lowest in ωB97M-V, which is the main method. ωB97M(2) is a double hybrid. Its second-order term can fail badly for a partly filled d shell, above all in the first row.", "CCSD(T)": "On restricted Hartree–Fock orbitals, in x2c-TZVPPall, plus MP2's change on going to x2c-QZVPPall with added diffuse functions. Hf to Hg instead have cc-pwCVTZ-PP and cc-pwCVQZ-PP, with core potentials. The valence is correlated, with any shells just under it, and the rest is frozen. It isn't extrapolated to a complete basis.", "thermal_terms": "An ideal gas at 1 bar, of rigid rotors with PBE0-D3(BJ)'s unscaled harmonic vibrations. The entropy of modes under about 100 cm⁻¹ is damped by Grimme's formula. Only one conformer counts, so entropies and free energies of floppy molecules are rough. All the methods share these terms, and the spin–orbit shift.", "charges_and_bond_orders": "Intrinsic charges and spin populations come from the DFT code's own form of intrinsic atomic orbitals, and bond orders are Wiberg–Mayer indices in similar orbitals.", "spin_orbit_coupling": "Its shift is that of self-consistent two-component PBE0, in a triple-zeta basis with spin–orbit core potentials on heavy atoms. A light degenerate radical has its first-order lowering instead, and a free F, Cl or Br atom has its hydride's shift plus that lowering (an atom's from the DFT code's built-in PBE atom)."}, "check_against_measurements": "This reaction counts as unchecked, as the check had too few cases like it. On 30 measured exchange enthalpies (nearly all the mean, per ligand, of replacing all of a centre's halides, methyls or hydrides with HF or water), ωB97M-V is off by a mean of 5 kJ/mol (11%), and passes the marks that were set beforehand.", "check_of_the_search": "Of 139 random reactions that were searched again, with 2.5 times the effort and other random starts, 0 of 263 species and 2 of 32 saddles came out over 4 kJ/mol lower. The largest fall in a barrier was 41 kJ/mol (13%). The reaction enthalpies moved by a mean of 0.1 kJ/mol (0.04%). That leaves out 1 whose repeat hadn't ended.", "products_less_reactants": {"enthalpy_at_298_K_kJ_per_mol": {"ωB97M-V": 249.1, "PBE0-D3(BJ)": 232.1, "r²SCAN-D4": 233.7, "ωB97M(2)": 278.0, "CCSD(T)": 265.5}, "agreement": "The 5 values agree on its sign. They span 46 kJ/mol, or 18% of ωB97M-V's.", "its_parts_kJ_per_mol": {"ωB97M-V electronic energy": 250.1, "spin–orbit shift": -0.2, "PBE0-D3(BJ) zero-point energy": 2.7, "heating to 298 K": -3.4}, "PBE0-D3(BJ)_entropy_at_298_K_J_per_mol_K": 86, "ωB97M-V_Gibbs_energy_at_1_bar_kJ_per_mol": {"298 K": 224, "500 K": 206, "700 K": 189}, "D3(BJ)_dispersion's_part_of_PBE0's_value_kJ_per_mol": 18.3}, "barrier": {"path": "One step, in the reactant's spin, in which one molecule of the co-reactant binds to the centre, and passes a hydrogen to the leaving ligand's donor atom. No other mechanism was searched, and one may be faster. Oxidative addition followed by reductive elimination, a common path on a centre with d electrons to spare, wasn't searched.", "search": "It's the lowest found in 16 tries with the learned potential OrbMol-v2, refined in PBE0-D3(BJ). It was followed downhill to both sides in PBE0-D3(BJ) too.", "check_against_measurements": "This kind of step is unchecked, as the check had no such case. A check on 9 measured activation energies (of β-hydride elimination from alkyls of B, Al and Ga, and of the decay of SiH4, Si2H6 and GeH4) missed its marks, as only 5 gave a saddle in PBE0. With ωB97M-V added for such saddles, 9 of the same cases give one, and ωB97M-V is off by a mean of 10 kJ/mol (6.3%), and most on Si2H6, whose saddle lies under its products. Its changes between like molecules are 83% off, and too few are clear for a verdict.", "from_the_separate_reactants_to_the_saddle_without_tunnelling": {"enthalpy_at_298_K_kJ_per_mol": {"ωB97M-V": 250.6, "PBE0-D3(BJ)": 231.4, "r²SCAN-D4": 227.7, "ωB97M(2)": 260.1, "CCSD(T)": 254.3}, "agreement": "The 5 values agree on its sign. They span 32 kJ/mol, or 13% of ωB97M-V's.", "its_parts_kJ_per_mol": {"ωB97M-V electronic energy": 253.2, "spin–orbit shift": -0.1, "PBE0-D3(BJ) zero-point energy": 2.8, "heating to 298 K": -5.3}, "PBE0-D3(BJ)_entropy_at_298_K_J_per_mol_K": -100, "ωB97M-V_Gibbs_energy_at_1_bar_kJ_per_mol": {"298 K": 280, "500 K": 302, "700 K": 325}, "D3(BJ)_dispersion's_part_of_PBE0's_value_kJ_per_mol": -4.7}, "saddle_in_PBE0-D3(BJ)": {"imaginary_wavenumber_cm⁻¹": 783, "breaking": [{"bond": "H–H", "length_Å": 1.37, "order": 0.19}, {"bond": "Mo–C", "length_Å": 2.727, "order": 0.11}], "forming": [{"bond": "C–H", "length_Å": 1.307, "order": 0.54}, {"bond": "Mo–H", "length_Å": 1.786, "order": 0.44}], "moving_hydrogen's_intrinsic_charge_e": 0.15, "centre's_intrinsic_charge_e": 0.56, "atoms_Å": "Mo 0.000 0.000 0.000; C 0.595 2.009 1.746; C -0.744 1.393 1.732; C -1.465 2.070 0.755; C -0.718 3.234 0.355; C 0.461 3.272 1.031; H 1.284 1.849 2.567; H -1.130 0.731 2.490; H -2.496 1.875 0.491; H -1.049 3.949 -0.385; H 1.278 3.957 0.857; C -0.872 -0.367 -2.027; H -1.745 -1.009 -2.102; H -0.184 -0.611 -2.832; H -1.189 0.678 -2.142; C -1.637 -1.162 0.320; O -2.570 -1.803 0.456; C 1.335 -1.023 -1.013; O 2.135 -1.585 -1.602; C 0.647 -1.281 1.324; O 1.028 -2.051 2.082; H 1.185 1.171 -0.643; H 1.153 1.473 0.693"}}, "rates": {"method": "Transition-state theory for this one path, with no tunnelling or recrossing, for a free precursor molecule in 100 Pa of the co-reactant. It's capped where the step or its reverse would outrun the collisions of hard spheres 5 Å across. Oxidative addition followed by reductive elimination, a common path on a centre with d electrons to spare, wasn't searched. It's the forward rate alone, in the high-pressure limit, so a small molecule at a reactor's pressure can be far slower, and a surface far faster. The rates aren't checked against measurements, and an error of 10 kJ/mol changes one 8-fold at 300 °C. The methods share their entropies, whose error can be tenfold too, and isn't in the spread.", "200 °C": {"log10_of_the_rate_per_s": {"ωB97M-V": -23.0, "PBE0-D3(BJ)": -20.9, "r²SCAN-D4": -20.5, "ωB97M(2)": -24.1, "CCSD(T)": -23.4}, "spread_across_methods_in_powers_of_ten": 3.6, "in_ωB97M-V": {"set_by": "the saddle", "ΔH_kJ_per_mol": 249, "log10_of_the_prefactor_of_exp(−ΔH/RT)_per_s": 4.4}}, "300 °C": {"log10_of_the_rate_per_s": {"ωB97M-V": -18.2, "PBE0-D3(BJ)": -16.5, "r²SCAN-D4": -16.1, "ωB97M(2)": -19.1, "CCSD(T)": -18.5}, "spread_across_methods_in_powers_of_ten": 3.0, "in_ωB97M-V": {"set_by": "the saddle", "ΔH_kJ_per_mol": 248, "log10_of_the_prefactor_of_exp(−ΔH/RT)_per_s": 4.4}}, "400 °C": {"log10_of_the_rate_per_s": {"ωB97M-V": -14.8, "PBE0-D3(BJ)": -13.3, "r²SCAN-D4": -13.0, "ωB97M(2)": -15.6, "CCSD(T)": -15.1}, "spread_across_methods_in_powers_of_ten": 2.5, "in_ωB97M-V": {"set_by": "the saddle", "ΔH_kJ_per_mol": 247, "log10_of_the_prefactor_of_exp(−ΔH/RT)_per_s": 4.4}}}, "species": [{"species": "MoCpMe(CO)3", "name": "tricarbonyl(cyclopentadienyl)(methyl)molybdenum", "formula": "C9H8MoO3", "spin": "singlet", "spins_tried": ["singlet", "triplet", "quintet"], "starts_relaxed": {"by the learned potential": 38, "by DFT, until clearly higher": 3}, "in_PBE0-D3(BJ)": {"bonds_to_the_centre": [{"ligand": "Cp", "count": 1, "binds": "by 5 of its 5 possible donor atoms", "distances_Å": {"Mo–C": [2.318, 2.318, 2.355, 2.355, 2.376]}, "sum_of_those_bonds'_orders": 1.21, "ligand's_intrinsic_charge_e": -0.23}, {"ligand": "Me", "count": 1, "distances_Å": {"Mo–C": 2.298}, "bond_order": 0.63, "relaxed_force_constant_N_per_m": 142, "ligand's_intrinsic_charge_e": -0.2}, {"ligand": "CO", "count": 3, "distances_Å": {"Mo–C": 1.971}, "bond_order": 0.99, "relaxed_force_constant_N_per_m": 280, "ligand's_intrinsic_charge_e": -0.05}], "angles_degrees": {"C–Mo–C": [72, 78, 104, 131], "C–Mo–Cp": [111, 119, 127]}, "centre's_charge_e": {"intrinsic": 0.58, "Bader": 1.39}, "dipole_moment_D": 3.94, "highest_filled_level_eV": -6.41, "orbital_gap_eV": 5.11, "zero_point_energy_kJ_per_mol": 386.9, "entropy_at_298_K_J_per_mol_K": 474, "strongest_harmonic_infrared_bands_[cm⁻¹,km/mol]": [[518, 63], [592, 62], [830, 67], [2047, 2094], [2121, 751]], "atoms_Å": "Mo 0.000 0.000 0.000; C 0.815 1.625 1.439; C -0.541 1.373 1.788; C -1.356 1.792 0.707; C -0.506 2.301 -0.302; C 0.832 2.199 0.143; H 1.677 1.439 2.060; H -0.890 0.962 2.722; H -2.433 1.746 0.666; H -0.824 2.685 -1.258; H 1.707 2.515 -0.402; C -0.572 -0.023 -2.226; H -0.513 -0.998 -2.702; H 0.099 0.661 -2.746; H -1.595 0.344 -2.308; C -1.451 -1.312 -0.243; O -2.319 -2.043 -0.388; C 1.515 -0.756 -1.009; O 2.403 -1.158 -1.608; C 0.582 -1.460 1.192; O 0.919 -2.311 1.881"}}, {"species": "H2", "name": "hydrogen", "formula": "H2", "smiles": "[H][H]", "spin": "singlet"}, {"species": "MoHMe(CO)3", "name": "tricarbonylhydrido(methyl)molybdenum", "formula": "C4H4MoO3", "spin": "singlet", "spins_tried": ["singlet", "triplet", "quintet"], "starts_relaxed": {"by the learned potential": 42, "by DFT, until clearly higher": 7}, "in_PBE0-D3(BJ)": {"bonds_to_the_centre": [{"ligand": "H", "count": 1, "distances_Å": {"Mo–H": 1.747}, "bond_order": 0.46, "relaxed_force_constant_N_per_m": 173, "ligand's_intrinsic_charge_e": -0.06}, {"ligand": "Me", "count": 1, "distances_Å": {"Mo–C": 2.119}, "bond_order": 0.67, "relaxed_force_constant_N_per_m": 149, "ligand's_intrinsic_charge_e": -0.38}, {"ligand": "CO", "count": 1, "distances_Å": {"Mo–C": 1.928}, "bond_order": 1.14, "relaxed_force_constant_N_per_m": 320, "ligand's_intrinsic_charge_e": 0.0}, {"ligand": "CO", "count": 2, "distances_Å": {"Mo–C": 1.942}, "bond_order": 1.13, "relaxed_force_constant_N_per_m": 310, "ligand's_intrinsic_charge_e": -0.05}], "angles_degrees": {"C–Mo–C": [81, 92, 97, 130, 131], "C–Mo–H": [60, 61, 118, 149]}, "centre's_charge_e": {"intrinsic": 0.55, "Bader": 1.4}, "dipole_moment_D": 3.14, "highest_filled_level_eV": -6.91, "orbital_gap_eV": 4.56, "zero_point_energy_kJ_per_mol": 172.2, "entropy_at_298_K_J_per_mol_K": 417, "strongest_harmonic_infrared_bands_[cm⁻¹,km/mol]": [[294, 109], [479, 41], [1782, 60], [2045, 2158], [2130, 561]], "atoms_Å": "Mo 0.000 0.000 0.000; H -0.575 0.982 -1.325; C 1.340 -0.274 1.619; H 2.300 -0.152 1.082; H 1.449 -1.076 2.343; H 1.150 0.671 2.165; C -0.866 -1.691 0.329; O -1.408 -2.686 0.491; C 0.031 -0.705 -1.809; O 0.088 -1.155 -2.862; C -1.845 0.604 -0.003; O -2.936 0.953 0.046"}}, {"species": "CpH", "name": "cyclopentadiene", "formula": "C5H6", "smiles": "C1=CCC=C1", "spin": "singlet"}], "run_times": ["search over shapes, conformers and spins, with the learned potential OrbMol-v2, 4 runs (2 to 21 atoms): 10 to 168 s each on 4 vCPUs (AMD EPYC, Intel Xeon).", "PBE0-D3(BJ) relaxations and vibrations, in the DFT code (21 atoms): 324 s on 16 vCPUs (AMD EPYC).", "single points in four functionals, with PBE0's charges and bond orders, in the DFT code, 2 runs (21 to 23 atoms): 127 to 227 s each on 16 vCPUs (AMD EPYC).", "PBE0-D3(BJ) relaxations and vibrations, in the DFT code, 2 runs (2 to 11 atoms): 3 to 23 s each on 4 vCPUs (AMD EPYC).", "single points in four functionals, with PBE0's charges and bond orders, in the DFT code, 2 runs (2 to 11 atoms): 10 to 40 s each on 4 vCPUs (AMD EPYC).", "PBE0-D3(BJ) relaxations and vibrations, in the DFT code (12 atoms): 520 s on 8 vCPUs (AMD EPYC).", "single points in four functionals, with PBE0's charges and bond orders, in the DFT code (12 atoms): 66 s on 8 vCPUs (AMD EPYC).", "PBE0 single points without and with spin–orbit coupling, in the DFT code, 2 runs (21 to 23 atoms): 19 s each on 8 vCPUs (AMD EPYC).", "CCSD(T) in a triple-zeta basis, and MP2 in a quadruple-zeta one, in the DFT code, 2 runs (21 to 23 atoms): 34 to 44 s each on one H200.", "PBE0 single points without and with spin–orbit coupling, in the DFT code, 3 runs (2 to 12 atoms): 3 to 10 s each on 4 vCPUs (AMD EPYC).", "CCSD(T) in a triple-zeta basis, and MP2 in a quadruple-zeta one, in the DFT code (2 atoms): 3 s on 4 vCPUs (AMD EPYC).", "CCSD(T) in a triple-zeta basis, and MP2 in a quadruple-zeta one, in the DFT code (12 atoms): 116 s on 16 vCPUs (AMD EPYC).", "CCSD(T) in a triple-zeta basis, and MP2 in a quadruple-zeta one, in the DFT code (11 atoms): 24 s on 8 vCPUs (AMD EPYC).", "search for the saddle point, with the learned potential OrbMol-v2 (23 atoms): 526 s on 4 vCPUs (AMD EPYC).", "PBE0-D3(BJ) saddle search and vibrations, in the DFT code (23 atoms): 813 s on 16 vCPUs (AMD EPYC)."]}